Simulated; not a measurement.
{"formula": "CeB4", "space_group": "P4/mbm", "property": "magnetic moments under pressure", "method": {"name": "r²SCAN, from cells of slightly less and more volume with the shape and atoms relaxed, at 0 K", "program": "dft", "known_error": "In our tests of r²SCAN on three strongly magnetic metals, the net moment's fall with pressure was within 12% of the measured one in two of them, but three times too small in YFe₂, and in 29 crystals whose d ln m/d ln V was 1 or more, another meta-GGA found no magnetic order in half, and typically differed by a factor of two in the rest."}, "notes": ["The remaining notes are on the crystal's structure and ground state.", "r²SCAN leaves the 4f electron of trivalent Ce at the Fermi level, which can make an insulator a metal. A partly filled 4f shell has several states in r²SCAN, and a calculation can end in one that is up to 0.1 eV per atom above the lowest."], "caution": "The crystal's structure or ground state is in some doubt; see the notes after the results.", "structure": {"cell": {"a": 7.178, "c": 4.076}, "sites": [["Ce", "4g", 0.1866, 0.6866, 0], ["B", "4e", 0, 0, 0.2021], ["B", "4h", 0.4116, 0.9116, 0.5], ["B", "8j", 0.0386, 0.1756, 0.5]], "relaxed_in": "r²SCAN", "starting_structure": "a measured one from the Crystallography Open Database"}, "values": {"log_moment_slope_with_log_volume": null, "hydrostatic_bulk_modulus_GPa": 178}, "ground_state": {"method": "r²SCAN", "program": "dft", "energy_above_hull_meV_per_atom": 0, "magnetic_order": "ferromagnetic", "kind_of_order_is_decided_in_this_method": false}, "notes_on_the_results": {"notes": ["With 2% less and more volume (steps of 0.02 in ln V), and the shape and atoms relaxed, in the same magnetic order, the pressure changes by +3.71 and −3.40 GPa, which is a bulk modulus of 178 GPa. Each 1% of volume changes a by 0.33% and c by 0.35%.", "The moments are lost when squeezed, so no slope is given. From the squeezed cell to the stretched one, the integral of the spin density's size is 0.000, 0.055 and 0.080 μB per atom.", "The remaining notes are on the crystal's structure and ground state.", "The magnetic order is undecided, since the lowest states are too close to rank with confidence. DFT often gives a metal weak moments that the real one lacks, so this one's may not be real."]}, "run_times": {"this_property": ["r²SCAN relaxation in a fixed cell, 6 runs (20 atoms, 400 k-points, spin-polarised): from 66 s (3 steps) to 4.2 min (4 steps) on 16 vCPUs (AMD EPYC), summing to 12 min."]}}